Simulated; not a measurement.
{"property": "binding of a point defect to a dislocation", "host": "AlN", "host_structure": "wurtzite", "dislocation": "threading edge (a-type) dislocation", "burgers_vector": "1/3⟨11-20⟩, 3.11 Å long", "line": "[0001]", "glide_plane": "{1-100}", "form": "4 ring (rings as seen along the line)", "defect": "interstitial C", "series": ["Interstitials at the threading edge (a-type) dislocation (4 ring) in AlN, by defect", "Interstitial C at the dislocations of AlN, by dislocation"], "definition": "The defect's energy in the perfect crystal less that at its best place found at the core, each over the same cell without it, so that a positive value means attraction. The defect is defined by the atoms added and removed, and may take any shape. The main value has the Fermi level at the middle of each method's own gap, and on each side the charge that HSE06 makes stable there, among those found. The cores' own bands keep their filling.", "cell": "A periodic cell of 680 atoms, 10.0 Å long along the line, has two straight dislocations of opposite sign. Each lies 18 Å from the nearest other, and the cell was strained to cancel its mean stress, except along the line. One dislocation takes the defect.", "method": "Plane-wave PAW DFT in our DFT code, at 0 K, with no vibrations or spin–orbit coupling. Every run has a cutoff of 330 eV (the middle of its fade, and below the program's default for many elements) and Gaussian smearing of 0.01 eV. r²SCAN relaxed the structures, at its own lattice. The values in HSE06 and a dielectric-dependent r²SCAN hybrid (23.6% exact exchange, which is 1/ε∞ in r²SCAN) are single points on those. Each supercell's energy follows our DFT code's search for lower electronic states, magnetic ones included. The reference is a perfect supercell of 672 atoms with the same length along the line. Forces are under 0.02 eV/Å, at the k-point (¼, ¼, ¼). Charged cells have Kumagai and Oba's correction, with r²SCAN's static permittivity (a mean of 8.2), and the two cells are aligned by the potential at the atoms farthest from the cores. A charge counts only where our own test finds its carriers bound to the defect, and not spread through the cell or along a core. A carrier that only a hybrid's own relaxation would trap is missed.", "search": "At the core the learned potential PET-MAD made 96 relaxations, from unlike hollows and other places and from random leaps. At each charge of the main search another learned potential relaxed 76 starts. In 368 more in all, the interstitial had changed places with a near atom. DFT relaxed 39 structures: the lowest of those, and at other charges its own lowest, and some from forms that were found for like defects or in other cells. The perfect crystal was searched likewise, with 33 in DFT, some from forms that were found in another supercell.", "known_errors": "This kind of calculation missed its small check against measurements. In Si, r²SCAN binds neutral O 44% and neutral B 90% more strongly than measured, and neutral Au 53% more weakly, though measurements average over sites. A weaker check of sites, mostly against images of nitride alloys, passed with 9 of 10: in eight cases in GaN, AlN and diamond (four from one experiment) r²SCAN puts the solute on the observed side of the core, as its size alone would, and in GaN it picks the dislocation that gathers more Al, but not the one that gathers more Mg. Binding energies in other hosts, and the charge levels, are unchecked. In 15 repeats, a cell with 1.8 times the atoms changed r²SCAN's binding by 0.025 eV (3%) on average, and by up to 0.08 eV (20%) for a charged dopant in GaAs. In 5, a longer line changed it by 0.016 eV (1%) on average. In 29 random cases, two searches from different seeds, one twice as wide and neither with exchanges of atoms, gave main values within 0.05 eV in 25. For a vacancy and an interstitial in SiC they differed by 0.6 and 0.7 eV (19 and 66%). In 6 cases the energy at some charge differed by over 0.1 eV, so the other charges and the levels are less sure. On 67 bindings in 14 semiconductors, r²SCAN in VASP differed by 0.024 eV (2%) on average, and at most by 0.18 eV (43%), for Cu in InP. That leaves out five in which VASP ended in another spin state, and those in which it gave no value. In 58 tests of r²SCAN, PBEsol and RPBE on small cells, these settings gave forces within 0.5% of those at 600 eV with the default cores.", "doubts": ["Some of these results are doubtful; see the notes after them."], "charge": {"at_the_core": 0, "in_the_perfect_crystal": 1}, "binding_energy_eV": {"r²SCAN": 5.28, "HSE06": 5.13, "dielectric-dependent r²SCAN hybrid": 5.38}, "by_charge": {"+4": {"r²SCAN at the core": "3 N at 1.33–1.46 Å, 0.0 μB", "r²SCAN in the perfect crystal": "3 N at 1.38 Å, 0.0 μB", "binding_eV": {"r²SCAN": 5.48, "HSE06": 5.47}}, "+3": {"r²SCAN at the core": "3 N at 1.34–1.46 Å, 1.0 μB, and metastable, as freeing carriers to a band gains 0.36 eV", "r²SCAN in the perfect crystal": "3 N at 1.47 Å, 1.0 μB, and metastable, as freeing carriers to a band gains 0.65 eV"}, "+2": {"r²SCAN in the perfect crystal": "1 N at 1.18 Å, 0.0 μB", "binding_eV": {"r²SCAN": 5.25, "HSE06": 5.35}}, "+1": {"r²SCAN in the perfect crystal": "1 N at 1.24 Å, 1.0 μB", "binding_eV": {"r²SCAN": 4.97, "HSE06": 5.05}}, "0": {"r²SCAN in the perfect crystal": "1 N at 1.31 Å, 2.0 μB", "binding_eV": {"r²SCAN": 5.03, "HSE06": 5.13}}, "−1": {"r²SCAN at the core": "1 N at 1.42 Å, 1.0 μB", "r²SCAN in the perfect crystal": "1 N + 2 Al at 1.43–1.88 Å, 1.0 μB", "binding_eV": {"r²SCAN": 5.78, "HSE06": 5.73}}, "−2": {"r²SCAN at the core": "1 N at 1.52 Å, 0.0 μB", "r²SCAN in the perfect crystal": "4 Al at 1.89–1.94 Å, 0.0 μB", "binding_eV": {"r²SCAN": 6.42, "HSE06": 6.37}}}, "charge_levels": {"about": "Transitions between the charges that count, in eV above the perfect crystal's valence edge, so with no shallow, hydrogen-like ones. HSE06 has only the charges that r²SCAN makes stable, or nearly so, in or near its gap, at the core or in the crystal. The core's are given only within the window in which the clean core stays neutral, as judged by the clean array's bands and by opening a bond to trap two carriers, with like trials of one. Here it's narrowed by a deeper trap, which separate runs found by relaxing a guest's charged form without the guest.", "r²SCAN": {"crystal's_gap": 4.91, "in_the_perfect_crystal": {"+4/+2": 0.04, "+2/+1": 1.46, "+1/0": 2.2, "0/−1": 3.11, "−1/−2": 3.68}, "window": [0.56, 3.09], "at_the_core": {"+2/+1": 1.75, "+1/0": 2.14, "0/−1": 2.36, "−1/−2": 3.05}, "binding_eV_with_the_Fermi_level_at_the_window's_ends": [5.25, 5.8]}, "HSE06": {"crystal's_gap": 5.59, "in_the_perfect_crystal": {"+4/+2": 0.77, "+2/+1": 2.06, "+1/0": 2.8, "0/−1": 3.63, "−1/−2": 4.2}, "window": [0.63, 3.72], "at_the_core": {"+4/+2": 0.83, "+2/+1": 2.36, "+1/0": 2.72, "0/−1": 3.03, "−1/−2": 3.56}, "binding_eV_with_the_Fermi_level_at_the_window's_ends": [5.47, 5.89]}}, "by_place": {"about": "r²SCAN's binding at each unlike place that it relaxed, with the charge 0 there and in the perfect crystal.", "columns": ["x from the core's middle (Å)", "y", "the clean site's volume (% over the crystal's)", "nearest atoms", "binding (eV)"], "rows": [[1.2, 0.2, 8.4, 5.03], [1.1, 0.3, 7.0, 4.96], [0.6, 0.3, 7.8, 4.87], [1.1, 0.3, 8.4, "2 N at 1.33–1.44 Å, with 0 μB, for 2 in the crystal", 4.71], [0.4, 0.3, 7.8, "1 N at 1.33 Å, with 0 μB, for 2 in the crystal", 4.51], [-0.3, 0.4, 7.8, 4.22], [1.9, 0.3, 5.0, 3.85]]}, "structures_in_r²SCAN": {"about": "Of the main states. Atoms are given in Å from the guest, with z along the line, and at the core y normal to {1-100}. The crystal's nearest neighbours are 1.89 Å apart. An interstitial's clean site is the six nearest atoms of the clean cell. A Löwdin charge depends on its basis, and suits only a comparison of the two places.", "clean_core": {"period_ang": 4.98, "in_4.98_ang_of_line": {"rings_of_3_4_5_or_7_atoms": {"4": 2}, "atoms_without_their_four_usual_neighbours": {"Al bonded to 5 N": 1, "N bonded to 5 Al": 1}}, "shortest_and_longest_bonds_ang": {"Al–N": [1.82, 2.23]}, "least_and_greatest_bond_angle_deg": [71, 149]}, "at_the_core": {"ang_from_the_core's_middle": 1.2, "side": "level with its middle", "clean_site's_Voronoi_volume_percent_over_the_crystal's": 8.4, "electron's_potential_energy_at_the_clean_site_over_the_far_atoms'_eV": -0.52, "nearest_atoms": "2 N at 1.48–1.52 Å", "host_atoms_that_moved_over_0.3_bonds": 2, "Lowdin_charge_e": -0.14, "moment_added_to_the_cell_muB": 0.0, "atoms": ["C 0.00 0.00 0.00", "N 0.89 1.06 -0.54", "N 0.26 -1.38 -0.57", "Al -2.00 0.16 0.23", "Al 2.65 0.43 0.04", "Al -1.15 -2.54 0.04", "Al 0.83 1.12 2.45", "Al 0.70 1.17 -2.51", "Al 0.19 -1.53 2.45", "Al 1.72 -2.39 0.03", "Al 0.15 -1.56 -2.49", "N -2.11 0.18 2.05", "N -2.49 -1.47 -0.61", "Al 0.51 2.94 0.03", "N -0.77 0.02 -3.07", "N 2.62 0.47 1.94", "N 3.05 -1.29 -0.58"]}, "in_the_perfect_crystal": {"host_atoms_that_moved_over_0.3_bonds": 1, "Lowdin_charge_e": -0.19, "moment_added_to_the_cell_muB": 1.0, "guest's_Hirshfeld_moment_muB": 0.26, "charge_correction_eV": 0.06, "atoms": ["C 0.00 0.00 0.00", "N -0.01 0.98 -0.76", "Al 1.81 -0.62 0.42", "Al -1.81 -0.62 0.42", "Al 0.00 2.57 0.28", "Al 0.00 0.57 -2.62", "Al 0.00 0.46 2.76", "N 1.60 -0.45 2.26", "N -1.60 -0.45 2.26", "N 1.60 -2.30 -0.33", "N -1.60 -2.30 -0.33", "N 0.00 2.27 2.13", "Al 0.00 -3.14 0.27", "N 3.12 0.46 -0.32", "N -3.13 0.46 -0.32", "N 1.56 -0.42 -2.85", "N -1.56 -0.42 -2.85"]}}, "notes_on_the_results": {"doubts": ["With the guest taken out again, the dislocation relaxed up to 0.46 eV below the clean cell in r²SCAN. In every method such a fall is taken off the binding of each state whose core has changed in that way, which the main one's hasn't. A state that is only about halfway there is unsure by the whole fall, and a level includes any difference between its two charges' falls.", "Atoms over two bonds from the defect moved by up to 0.5 Å, so the core has shifted or been rebuilt, and the value holds for one defect in each 10 Å of line."]}, "run_times": ["r²SCAN relaxation of the host alone in the dipole's cell, with a search for lower electronic states, in our DFT code (680 atoms): 462 s on 16 vCPUs (AMD EPYC).", "a search of a defect's sites and shapes, with the learned potential PET-MAD, 2 runs (672 to 680 atoms): 343 to 896 s each on 16 vCPUs (AMD EPYC, Intel Xeon).", "r²SCAN relaxation of the defect in the dipole's cell, with a search for lower electronic states, in our DFT code, 39 runs (681 atoms): 24 to 86 s each on one H100.", "relaxations with a learned potential, and not DFT, 26 runs (673 to 681 atoms): 8 to 58 s each on one shared H100.", "r²SCAN relaxation of the host after the guest has left, in the dipole's cell, with a search for lower electronic states, in our DFT code, 21 runs (680 atoms): 23 to 37 s each on one H100.", "HSE06 single point of the defect in the dipole's cell, with a search for lower electronic states, in our DFT code, 6 runs (681 atoms): 40 to 60 s each on one H100.", "HSE06 single point of the host alone in the dipole's cell, with a search for lower electronic states, in our DFT code (680 atoms): 38 s on one H200.", "HSE06 single point of the host after the guest has left, in the dipole's cell, with a search for lower electronic states, in our DFT code (680 atoms): 40 s on one H100.", "r²SCAN relaxation of carriers that the clean core traps, in the dipole's cell, with a search for lower electronic states, in our DFT code, 4 runs (680 atoms): 784 to 5,592 s each on 16 vCPUs (AMD EPYC, Intel Xeon).", "r²SCAN relaxation of the host after the guest has left, in the dipole's cell, with a search for lower electronic states, in our DFT code (680 atoms): 2,333 s on 16 vCPUs (Intel Xeon).", "HSE06 single point of carriers that the clean core traps, in the dipole's cell, with a search for lower electronic states, in our DFT code (680 atoms): 1,411 s on 32 vCPUs (Intel Xeon).", "HSE06 single point of the host after the guest has left, in the dipole's cell, with a search for lower electronic states, in our DFT code (680 atoms): 1,830 s on 32 vCPUs (Intel Xeon).", "dielectric-dependent r²SCAN hybrid single point of the defect in the dipole's cell, with a search for lower electronic states, in our DFT code (681 atoms): 256 s on one H100.", "dielectric-dependent r²SCAN hybrid single point of the host alone in the dipole's cell, with a search for lower electronic states, in our DFT code (680 atoms): 60 s on one H200.", "r²SCAN relaxation of the host alone in the perfect supercell, with a search for lower electronic states, in our DFT code (672 atoms): 371 s on 16 vCPUs (AMD EPYC).", "r²SCAN relaxation of the defect in the perfect supercell, with a search for lower electronic states, in our DFT code, 33 runs (673 atoms): 23 to 179 s each on one H100.", "HSE06 single point of the defect in the perfect supercell, with a search for lower electronic states, in our DFT code, 6 runs (673 atoms): 39 to 46 s each on one H100.", "HSE06 single point of the host alone in the perfect supercell, with a search for lower electronic states, in our DFT code (672 atoms): 45 s on one H200.", "dielectric-dependent r²SCAN hybrid single point of the defect in the perfect supercell, with a search for lower electronic states, in our DFT code (673 atoms): 60 s on one H100.", "dielectric-dependent r²SCAN hybrid single point of the host alone in the perfect supercell, with a search for lower electronic states, in our DFT code (672 atoms): 54 s on one H200."]}